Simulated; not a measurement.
{"property": "capture of carriers at a defect's level", "host": "β-Ga₂O₃", "formula": "Ga2O3", "space_group": "C2/m", "defect": "Li on a site of Ga next to Zn on a site of Ga", "symbol": "Li_Ga–Zn_Ga", "level": "(-1/-2)", "lies_on": "site 1 of Ga's 2 kinds (4 O at a mean 1.84 Å in the crystal) and site 2 of Ga's 2 kinds (6 O at a mean 2.00 Å in the crystal)", "method": "Every value is calculated by DFT, and not measured, in our plane-wave PAW DFT code. Each is under its method's name: the screened hybrid HSE06; DD-r²SCAN, which is r²SCAN with a share of 1/ε∞ = 0.265 of unscreened exact exchange; the middle-range hybrid HISS; or plain r²SCAN, whose gap is too narrow. The cell has 170 sites, on r²SCAN's lattice, with one mean-value k-point and smooth cutoffs centred on 510 eV (HSE06 and HISS) and 540 eV (DD-r²SCAN and r²SCAN). Each charge's start came from a search of many sites, shapes and spins in r²SCAN and HSE06, on an earlier build. HSE06 relaxed those starts. To find two states that a downhill path joins, one charge's structure is then given the other charge and relaxed. Each method relaxed both states at those spins, and followed each along the line through the minima, with closed shells kept unpolarised. Lower electronic states were searched for at both minima's structures, and not at the other points. The points take a looser SCF tolerance than the default, which moved a test's energy by under 0.2 meV. Where the carrier leaves its orbital on the defect, the difference of the two curves is extended as a straight line. Levels have Kumagai and Oba's correction (Phys. Rev. B 89, 195205), and count from that method's own band edges. The ions beyond the cell are added, as a second vibration that a point charge displaces, to the relaxation energies, Huang–Rhys factors, light, barriers and cross-sections. Cross-sections follow Alkauskas, Yan and Van de Walle (Phys. Rev. B 90, 075202), on each method's anharmonic curves. All take HSE06's electron–phonon coupling with the bands within 26 meV of the edge, uncorrected for the cell's charge, and a point charge's Sommerfeld factor at HSE06's harmonic mean mass. That analysis is by our own code. There is no spin–orbit coupling, dispersion term, vibrational entropy or narrowing of the gap by vibrations.", "lab_check": {"result": "This kind missed most of the marks that were set before it was compared with measurements. Only its levels passed. The figures are HSE06's, mostly for Si, Ge and GaN, and no gate oxide or silicon nitride was checked.", "levels": "Passed in HSE06 and DD-r²SCAN, and missed in the other two. 55 of 57 were found, and missed by 0.13 eV on average (10% of the gap), and by up to 0.67. DD-r²SCAN's missed by 0.13, HISS's by 0.18 and r²SCAN's by 0.28. Differences within a host missed by 0.14 eV, which is 90% of their mean size, though those over 0.2 eV had the right sign in 93% of pairs. The only three in oxides (Ga₂O₃ and ZnO) were all about 0.4 eV too shallow (34 to 71% of their depth). HSE06's gaps of GaN and AlN are 8% too narrow, and the other hybrids' 5 to 16% too wide. Oxides' gaps may be further off.", "relaxation_energies": "Missed. 20 were too large by 0.17 eV on average (53% of the measured mean), as an offset and not a factor, and the other hybrids' were larger still. In GaN about 0.07 eV of that comes from how the measured ones are defined. Changes within a host were good to 28%, and those over 0.1 eV had the right sign in 96% of pairs. Ten phonon energies were 37% too low, largely as they leave out the ions beyond the cell.", "light": "Missed. All 16 energies were too low, by 0.45 eV on average (17%; DD-r²SCAN's missed by 12% and HISS's by 11%) and by up to 1.3 in ZnO, though changes over 0.2 eV within a host all had the right sign. Ten widths in GaN were within 11% on average, but their order was unreliable.", "cross_sections": "Missed badly. 30 of 44 got a value. The 16 that release under three times their relaxation energy were off by a median factor of 10, and by up to 10⁵. The other 14 were off by a median factor of about 6,000, and by up to 10¹⁰ or more, nearly all too low, as were all 7 at attractive centres.", "barriers": "Missed. The cross-sections' own had a value for only 11, which missed by 0.02 eV on average, or as much as their size. Of the 16 classical barriers on the curves, 8 were under 0.1 eV, and the rest were 0.12 to 2.3 eV. So a high barrier or a small cross-section here doesn't show that the real capture is slow."}, "known_error": "A random sample, of 69 levels of 25 defects, was repeated in HSE06 in a cell about twice as large, at one k-point. In gaps over 2 eV the levels moved by 0.3% of the gap on average, the relaxation energies by 1.5% of their mean and the barriers by 5% of theirs. In narrower gaps those were 1.3%, 7% and 27%, the last mostly in a few cases. Cross-sections typically moved under twofold, but at worst by over 10⁵ (in Ge). By the later, fuller set of those repeats, about one in nine distances between the minima, and one in seven Huang–Rhys factors, moved by 10% or more. Searching 26 crossings in all coordinates changed their barriers by about 20% of their mean, and lowered 5 by over 0.1 eV. In a small cell, VASP's HSE06 repeated 172 sums of the two relaxation energies to 0.3% of their mean in the wider gaps, and to 0.5% in the narrower. In one more it ended in another electronic state, and was 55% higher. A barrier that rests on an extended curve is rough. Searching 61 defects again, with three times the random moves, found a lower state at 7 of their 183 stable charges (4%).", "definitions": "Q is the mass-weighted distance along the straight line from the higher charge's minimum (x = 0) to the lower's (x = 1). A charge's relaxation energy is its energy at the other's structure above its own minimum. Its phonon energy is from the cell's curvature along Q about that minimum, and its Huang–Rhys factor counts the phonons in its relaxation. A barrier on the curves is the least classical energy at which the two states meet, with the carrier at its band's edge. Tunnelling or a crossing off the line can make a real activation energy far lower, and a repulsive centre's field adds to it. Marcus's is (released − λ)²/4λ, for the mean relaxation energy λ, where the two are within twofold. A capture is inverted if it releases more than the final charge's relaxation energy. Light's energies are vertical ones, between the level and that band's edge. They're given where they lie in the gap and both charges keep the carrier on the defect, and don't show that it glows. A width is at half height, for a Gaussian. It takes one vibration along the line for all those in the cell, and so is narrower than they would give wherever soft and stiff ones both take part. A cross-section is for direct capture by many phonons alone, into one final structure, and is the coefficient over √(3kT/m), with the density-of-states mass. It leaves out capture through excited or hydrogen-like states, other vibrations, Auger capture and light, so a real one can be far larger. The carrier is taken to be in its band, though many oxides trap holes by themselves. A host's atom between the sites, with an empty site beside it, has sometimes just swung aside by about 1 Å, with its bonds whole. A small v is a vacancy.", "notes_with_values_in_HSE06_unless_they_name_another_method": ["In this host HSE06 traps a hole with no defect, about 0.24 eV from its band's edge. So a defect binds one only by as much as its level is deeper than that.", "Some of these results are doubtful; see the notes after them."], "band_gap_eV": {"HSE06": 4.21, "DD-r²SCAN": 5.54, "HISS": 5.39, "r²SCAN": 3.02}, "level_above_valence_band_eV": {"HSE06": 1.49, "DD-r²SCAN": 1.89, "HISS": 2.0, "r²SCAN": 0.39}, "distance_between_the_minima_u½Å": {"HSE06": 4.54, "DD-r²SCAN": 4.67, "HISS": 4.78, "r²SCAN": 4.35}, "longest_move_of_an_atom_Å": {"HSE06": 0.7, "DD-r²SCAN": 0.72, "HISS": 0.72, "r²SCAN": 0.66}, "part_of_each_relaxation_energy_from_ions_beyond_the_cell_eV": 0.3, "states": [{"charge": -1, "net_spin_μB": 0, "structure_in_HSE06": "One Zn lies on a 4-fold site of Ga, with 4 O at 1.89 to 2.12 Å. One Li lies on a 6-fold site of Ga, with 6 O at 1.97 to 2.30 Å. Those two atoms are 3.58 Å apart. Of the host's other atoms, these have drawn together: O–O from 2.81 to 1.46 Å.", "relaxation_energy_eV": {"HSE06": 1.98, "DD-r²SCAN": 2.37, "HISS": 2.9, "r²SCAN": 0.56}, "phonon_energy_meV": {"HSE06": 89, "DD-r²SCAN": 90, "HISS": 96, "r²SCAN": 77}, "Huang_Rhys_factor": {"HSE06": 23.0, "DD-r²SCAN": 27.0, "HISS": 31.0, "r²SCAN": 7.1}}, {"charge": -2, "net_spin_μB": 1, "structure_in_HSE06": "One Zn lies on a 4-fold site of Ga, with 4 O at 1.90 to 1.98 Å. One Li lies on a 6-fold site of Ga, with 6 O at 1.99 to 2.28 Å. Those two atoms are 3.53 Å apart.", "relaxation_is_a_rough_one_from_an_extended_curve_in": "HSE06, DD-r²SCAN, HISS and r²SCAN", "relaxation_energy_eV": {"HSE06": 4.27, "DD-r²SCAN": 4.58, "HISS": 4.94, "r²SCAN": 3.79}, "phonon_energy_meV": {"HSE06": 27, "DD-r²SCAN": 30, "HISS": 30, "r²SCAN": 27}, "Huang_Rhys_factor": {"HSE06": 150.0, "DD-r²SCAN": 150.0, "HISS": 160.0, "r²SCAN": 140.0}}], "electron_capture": {"reaction": "Li_Ga–Zn_Ga(-1) + e⁻ → Li_Ga–Zn_Ga(-2)", "centre": "repulsive", "energy_released_eV": {"HSE06": 2.71, "DD-r²SCAN": 3.65, "HISS": 3.39, "r²SCAN": 2.64}, "barrier_rests_on_an_extended_curve_in": "HSE06, DD-r²SCAN, HISS and r²SCAN", "barrier_on_the_curves_eV": {"HSE06": "0.1 to 0.2, by where the extension begins", "DD-r²SCAN": 0.07, "r²SCAN": "0.0 to 0.1, by where the extension begins"}, "Marcus's_barrier_eV": {"DD-r²SCAN": 0.0, "HISS": 0.02}, "no_cross_section": "No usable electron–phonon coupling was obtained."}, "hole_capture": {"reaction": "Li_Ga–Zn_Ga(-2) + h⁺ → Li_Ga–Zn_Ga(-1)", "centre": "attractive", "energy_released_eV": {"HSE06": 1.49, "DD-r²SCAN": 1.89, "HISS": 2.0, "r²SCAN": 0.39}, "barrier_on_the_curves_eV": {"r²SCAN": 0.03}, "Marcus's_barrier_eV": {"DD-r²SCAN": 0.18, "HISS": 0.23}, "no_cross_section": "No usable electron–phonon coupling was obtained."}, "agreement_between_methods": {"the_level_lies": {"in the gap's lower half": "HSE06, DD-r²SCAN, HISS and r²SCAN"}, "the_lower_barrier_on_the_curves_is": {"the electron's": "DD-r²SCAN and HISS"}, "the_electron's_capture_is": {"not inverted": "HSE06, DD-r²SCAN, HISS and r²SCAN"}, "the_hole's_capture_is": {"not inverted": "HSE06, DD-r²SCAN, HISS and r²SCAN"}, "range_of_λ_among_the_hybrids_as_percent_of_its_mean": 23}, "atoms_in_HSE06": {"orbital_that_takes_the_carrier": "By Löwdin's projections at x = 0.5 and one k-point, which can make like atoms differ, it has 46% on O7 (mostly p) and 30% on O10 (mostly p), and 2% on the half of the atoms that is furthest from the defect.", "bonds_and_near_distances_that_change_most_Å_from_-1_to_-2": ["O10–O7 1.464 → 2.620", "O10–Ga1 2.255 → 1.966", "O7–Li1 2.302 → 2.073", "Ga2–O10 2.065 → 1.861", "O10–Ga3 2.031 → 1.857", "O7–Zn1 2.121 → 1.976"], "columns": "atom | place at x = 0, in Å from the defect's middle | move to x = 1, in Å | moments at x = 0 and 1, in μB | Bader charges likewise", "nearest_atoms": ["Zn1 | 1.59 0.78 0.27 | -0.01 -0.01 0.04 | 0.00 0.02 | 1.34 1.34", "Li1 | -1.59 -0.78 -0.27 | 0.05 -0.02 0.01 | 0.00 0.00 | 0.90 0.90", "O1 | 1.98 0.71 2.12 | 0.05 0.01 0.04 | 0.00 0.01 | -1.33 -1.33", "O2 | 0.49 2.30 -0.02 | 0.01 0.00 0.00 | 0.00 0.00 | -1.33 -1.34", "O3 | 2.98 0.70 -1.08 | -0.04 0.02 0.00 | 0.00 0.00 | -1.33 -1.34", "O4 | -1.81 0.79 0.89 | -0.04 0.02 -0.01 | 0.00 0.01 | -1.37 -1.36", "O5 | -1.75 -2.37 0.88 | -0.07 -0.04 0.01 | 0.00 0.01 | -1.37 -1.36", "O6 | -3.39 -0.80 -1.10 | 0.03 0.00 -0.01 | 0.00 0.00 | -1.36 -1.36", "O7 | 0.67 -0.86 -0.71 | -0.15 -0.01 0.68 | 0.00 0.81 | -0.67 -0.78", "O8 | -1.29 0.85 -1.75 | 0.04 0.01 -0.04 | 0.00 0.00 | -1.34 -1.35", "O9 | -1.29 -2.48 -1.76 | 0.05 0.00 -0.02 | 0.00 0.00 | -1.34 -1.35", "O10 | 0.96 -0.84 -2.14 | 0.12 0.04 -0.44 | 0.00 0.07 | -0.75 -1.31", "Ga1 | 3.20 -0.78 -2.37 | -0.17 0.01 -0.04 | 0.00 0.00 | 2.03 2.04", "Ga2 | 0.02 0.82 -2.95 | 0.09 -0.08 -0.03 | 0.00 0.00 | 1.96 1.97", "Ga3 | 0.01 -2.43 -2.97 | 0.10 0.10 -0.01 | 0.00 0.00 | 1.96 1.97"]}, "curves_in_HSE06": {"columns": "x | Q in u½Å | the cell's energy in eV above its own minimum, of Li_Ga–Zn_Ga(-1) | of Li_Ga–Zn_Ga(-2). Brackets mark a point that the curve leaves out, as one charge's electrons are changing their state there or before it, and a dash one that wasn't obtained.", "points": ["-0.29 | -1.30 | 2.671 | (6.350)", "-0.23 | -1.03 | 1.451 | (5.129)", "-0.16 | -0.74 | 0.622 | (4.298)", "-0.12 | -0.55 | 0.318 | (3.991)", "0.00 | 0.00 | 0.000 | (3.616)", "0.17 | 0.76 | 0.319 | 2.278", "0.33 | 1.51 | 0.891 | 1.141", "0.50 | 2.27 | 1.335 | 0.531", "0.67 | 3.03 | 1.543 | 0.211", "0.83 | 3.78 | 1.627 | 0.051", "1.00 | 4.54 | 1.680 | 0.000", "1.28 | 5.80 | 1.841 | 0.143", "1.56 | 7.10 | 2.269 | 0.606", "1.85 | 8.41 | (3.035) | 1.402", "2.15 | 9.78 | – | 2.625"]}, "host_crystal": {"primitive_cell_Å": ["0.0000 3.0398 0.0000", "-1.3888 0.0000 5.6410", "6.1283 -1.5199 0.0022"], "supercell_matrix": [[-2, -2, -1], [-4, 1, 0], [1, -1, -2]], "nearest_image_Å": 12.6, "means_over_directions_in_r²SCAN": {"optical_permittivity": 3.78, "static_permittivity": 11.0, "mean_longitudinal_optical_phonon_meV": 80}, "masses_of_one_band_and_valley_in_HSE06": {"electron": {"density_of_states": 0.27, "harmonic_mean": 0.27}, "hole": {"density_of_states": 3.7, "harmonic_mean": 3.6}}}, "notes_on_the_results": {"notes_with_values_in_HSE06_unless_they_name_another_method": ["This Li_Ga–Zn_Ga(-1) lies 0.33 eV above the lowest that was found at that charge, which lies on site 1 of Ga's 2 kinds (4 O at a mean 1.84 Å in the crystal) and site 1 of Ga's 2 kinds (4 O at a mean 1.84 Å in the crystal). The level between the two charges' lowest states, which needs a change of site, is at 1.82 eV from the valence band's edge.", "At the other charge's structure Li_Ga–Zn_Ga(-1) has a lower electronic state than the one whose values are given: by 0.93 eV in HSE06 (net spin 2 μB), 1.42 eV in DD-r²SCAN (net spin 2 μB), 1.57 eV in HISS (net spin 2 μB) and 0.44 eV in r²SCAN (net spin 2 μB).", "In the search for starts this pair at -2 lay above its separated parts at every Fermi level, so there it isn't bound, and would last only while they can't move.", "In HSE06, DD-r²SCAN and HISS an atom moves by over 0.6 Å, so one straight vibration describes the change only roughly.", "In r²SCAN a curve has a hump between the minima, so the straight line is a poor path, and its barriers, phonon energies and cross-sections may be far off."]}, "run_times": ["HSE06 relaxation and search for lower electronic states in our DFT code, 4 runs (170 atoms): 27 to 37 s each on one H100.", "HSE06 in our DFT code: both charges' relaxations, the points of both curves, and the searches for lower electronic states (170 atoms): 320 s on one H100.", "HSE06 relaxation of the perfect supercell, and band edges in the primitive cell, in our DFT code (170 atoms): 19 s on one H200.", "DD-r²SCAN in our DFT code: both charges' relaxations, the points of both curves, and the searches for lower electronic states (170 atoms): 406 s on one H100.", "DD-r²SCAN relaxation of the perfect supercell, and band edges in the primitive cell, in our DFT code (170 atoms): 17 s on one H200.", "HISS in our DFT code: both charges' relaxations, the points of both curves, and the searches for lower electronic states (170 atoms): 457 s on one H100.", "HISS relaxation of the perfect supercell, and band edges in the primitive cell, in our DFT code (170 atoms): 51 s on one H200.", "r²SCAN in our DFT code: both charges' relaxations, the points of both curves, and the searches for lower electronic states (170 atoms): 1,198 s on 32 vCPUs (AMD EPYC 9755).", "r²SCAN relaxation of the perfect supercell, and band edges in the primitive cell, in our DFT code (170 atoms): 20 s on 32 vCPUs (AMD EPYC)."]}